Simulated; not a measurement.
{"formula": "Cu2HgO4", "space_group": "I4_1/a", "property": "elastic stiffness", "method": {"name": "r²SCAN, from the stresses under strains of about 1% with the atoms relaxed, at 0 K", "program": "dft", "known_error": "In our tests of r²SCAN on semiconductors and insulators without moments, the bulk modulus was typically 6% from the measured one (167 crystals), and the shear modulus 4%, mostly too high (57)."}, "notes": ["The constants are the independent ones, in Voigt's notation, with x along a and y in the plane of a and b.", "The first three moduli are a polycrystal's, as Hill's means of Reuss's and Voigt's bounds, and they give the sound speeds and the Debye temperature. The hydrostatic bulk modulus is a single crystal's, in the limit of zero pressure. The minimum conductivity is Cahill's estimate of what vibrations alone would carry in the same solid fully disordered, at high temperature, and isn't the crystal's.", "An elastically stable crystal can still have unstable vibrations.", "The values leave out spin–orbit coupling."], "caution": "The crystal's structure or ground state is in some doubt; see the notes after the results.", "values": {"bulk_modulus_GPa": 142, "shear_modulus_GPa": 43.4, "young_modulus_GPa": 118, "poisson_ratio": 0.36, "elastically_stable": true, "elastic_constants_GPa": {"C11": 172, "C12": 104, "C13": 120, "C33": 292, "C44": 54.0, "C66": 29.8, "C16": 10.7}, "density_g_per_cm3": 8.38, "hydrostatic_bulk_modulus_GPa": 136, "bulk_modulus_bounds_GPa": [136, 147], "shear_modulus_bounds_GPa": [39.8, 46.9], "universal_anisotropy_index": 0.97, "bulk_over_shear_modulus": 3.27, "young_moduli_along_x_y_z_GPa": [89.3, 89.3, 187], "linear_compressibilities_along_x_y_z_per_TPa": [3.32, 3.32, 0.69], "longitudinal_sound_speed_km_per_s": 4.88, "transverse_sound_speed_km_per_s": 2.27, "mean_sound_speed_km_per_s": 2.56, "debye_temperature_K": 342, "minimum_lattice_thermal_conductivity_W_per_m_K": 1.1}, "structure": {"origin_choice": 2, "cell": {"a": 5.762, "c": 9.348}, "sites": [["Cu", "8c", 0, 0, 0], ["Hg", "4b", 0, 0.25, 0.625], ["O", "16f", 0.1367, 0.0211, 0.824]], "relaxed_in": "r²SCAN", "starting_structure": "a calculated one, made by putting other elements into a structure from the Materials Project or the Crystallography Open Database and relaxing it with the learned potential PET-OMat"}, "ground_state": {"method": "r²SCAN", "program": "dft", "energy_above_hull_meV_per_atom": 0, "magnetic_order": "none"}, "notes_on_the_results": {"notes": ["The remaining notes are on the crystal's structure and ground state.", "Learned potentials relaxed some other structures of this formula and put them higher, and DFT didn't calculate them, so one may still be lower.", "In r²SCAN, a gap as narrow as this crystal's is often half the real one, or less."]}, "run_times": {"this_property": ["r²SCAN relaxation in a fixed cell for the elastic constants, 5 runs (14 atoms, 10×10×10 k-mesh): from 17 s (1 step) to 6.2 min (6 steps) on 16 vCPUs, summing to 12 min.", "r²SCAN single point for the elastic constants (14 atoms, 10×10×10 k-mesh): 12 s on 16 vCPUs (AMD EPYC).", "Together these used 3.1 vCPU-hours."]}}